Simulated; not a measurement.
{"formula": "Ba2Mg(BO3)2", "space_group": "R-3m", "property": "lattice thermal conductivity", "of": {"temperature_K": 300}, "method": {"name": "the phonons' Boltzmann equation with three-phonon, four-phonon and isotope scattering, and wave-like tunnelling between branches, on forces from r²SCAN", "program": "The DFT code, phono3py 4.13 and FourPhonon 1.3, with our own scripts for the force constants", "known_error": "In our test of r²SCAN near 300 K on 44 crystals that are bonded in three dimensions, it lay typically 13% above single crystals' measured values and 50% above polycrystals', and one in ten was off by a factor of 2."}, "notes": ["The conductivity is a mean over directions, for the perfect lattice as it is at 0 K, whether or not that survives to this temperature.", "The force constants were fitted to the forces in 92 randomly displaced supercells, with Born charges found by perturbation theory with r²SCAN.", "The strongest bonds set the cubic forces' share, which says little of a loosely held atom.", "The carriers' medians are weighted by the heat that each mode carries, and that of the free path needn't be the product of the other two. These medians follow whichever modes still carry the heat, so more scattering can raise them.", "Branches are counted from the lowest at each wavevector.", "The phonons' mesh has 729 wavevectors, and a listed mode's share of the heat is that of all its equivalent wavevectors together. The modes nearest Γ also stand for the longer waves that the mesh misses, so their shares, and those of the lowest frequencies, depend on the mesh. The four-phonon rates are sampled at random, so the lifetime and share of a mode that is scattered mostly that way can be far off.", "Tunnelling between branches is in the conductivity, and is left out of the shares of the heat and of the medians.", "Wavevectors q are in the reciprocal axes of the conventional cell.", "The remaining notes are on the crystal's structure and ground state.", "The gap in r²SCAN is typically 20 to 30% too narrow, by our tests."], "structure": {"cell": {"a": 5.352, "c": 16.565}, "sites": [["Ba", "6c", 0, 0, 0.2238], ["Mg", "3a", 0, 0, 0], ["B", "6c", 0, 0, 0.4101], ["O", "18h", 0.1495, 0.8505, 0.5908]], "relaxed_in": "r²SCAN", "starting_structure": "a calculated one from the Open Quantum Materials Database"}, "values": {"conductivity_W_per_m_K": 3.2, "conductivity_by_axis_W_per_m_K": {"a": 3.7, "b": 3.7, "c": 2.2}, "isotopically_pure_conductivity_W_per_m_K": 3.3, "conductivity_in_100_nm_grains_W_per_m_K": 2.8, "conductivity_by_axis_within_one_100_nm_grain_W_per_m_K": {"a": 3.3, "b": 3.3, "c": 1.8}, "frequency_below_which_heat_is_carried_in_100_nm_grains_cm-1": {"50%": 84, "90%": 271}, "percent_of_heat_by_the_lowest_three_branches_in_100_nm_grains": 51, "lattice_thermal_diffusivity_mm2_per_s": 1.4, "isochoric_heat_capacity_MJ_per_m3_K": 2.29, "heat_carriers": {"median_free_path_nm": 9.0, "median_speed_km_per_s": 2.5, "median_lifetime_ps": 3.5, "percent_of_heat_capacity_that_carries_half_the_heat": 3.1}, "frequency_below_which_heat_is_carried_cm-1": {"50%": 72, "90%": 255}, "percent_of_heat_by_frequency_cm-1": {"0 to 50": 27, "50 to 100": 36, "100 to 150": 17, "150 to 200": 4, "200 to 250": 5, "250 to 300": 5, "300 to 350": 2, "over 350": 3}, "percent_of_heat_by_branch": {"1": 19, "2": 17, "3": 20, "4": 5, "5": 9, "6": 9, "7 to 33": 21}, "modes_that_carry_the_most_heat": [{"branch": 3, "at": "q = (1/9, 0, 1/3)", "equivalent_wavevectors": 6, "frequency_cm-1": 59, "speed_km_per_s": 5.8, "lifetime_ps": 10, "percent_of_heat": 4.7}, {"branch": 3, "at": "q = (1/9, 0, 0)", "equivalent_wavevectors": 6, "frequency_cm-1": 51, "speed_km_per_s": 5.8, "lifetime_ps": 6.7, "percent_of_heat": 3.6}, {"branch": 3, "at": "q = (0, 0, 1/3)", "equivalent_wavevectors": 2, "frequency_cm-1": 31, "speed_km_per_s": 4.5, "lifetime_ps": 33, "percent_of_heat": 3.2}, {"branch": 1, "at": "q = (1/9, 0, 0)", "equivalent_wavevectors": 6, "frequency_cm-1": 15, "speed_km_per_s": 2.2, "lifetime_ps": 24, "percent_of_heat": 1.8}, {"branch": 1, "at": "q = (0, 1/9, 1/3)", "equivalent_wavevectors": 6, "frequency_cm-1": 32, "speed_km_per_s": 3.1, "lifetime_ps": 14, "percent_of_heat": 1.8}, {"branch": 3, "at": "q = (0, 1/9, 1/3)", "equivalent_wavevectors": 6, "frequency_cm-1": 49, "speed_km_per_s": 5.1, "lifetime_ps": 4.5, "percent_of_heat": 1.6}, {"branch": 2, "at": "q = (1/9, 1/9, 1/3)", "equivalent_wavevectors": 12, "frequency_cm-1": 49, "speed_km_per_s": 3.8, "lifetime_ps": 4.8, "percent_of_heat": 1.5}, {"branch": 2, "at": "q = (0, 1/9, 1/3)", "equivalent_wavevectors": 6, "frequency_cm-1": 35, "speed_km_per_s": 3.3, "lifetime_ps": 10.0, "percent_of_heat": 1.5}], "heat_capacity_weighted_anharmonic_linewidth_percent_of_frequency": 2.8, "cubic_forces_at_classical_thermal_displacements_percent_of_harmonic": 14, "four_phonon_percent_of_heat_carrying_phonons_scattering": 19, "tunnelling_percent_of_conductivity": 11}, "ground_state": {"method": "r²SCAN", "program": "dft", "energy_above_hull_meV_per_atom": 0, "magnetic_order": "none"}, "notes_on_the_results": {"notes": ["The conductivity would be 23% higher without four-phonon scattering, and 1% lower in the relaxation-time approximation.", "Our own correction for the longest sound waves, which phono3py's mesh samples poorly, gives 8% of the conductivity.", "The grains' walls are taken to scatter every phonon. The conductivity in grains includes 0.35 W/(m K) of tunnelling, which was calculated again with the walls' scattering added to the modes' widths. The values by axis within one grain include tunnelling.", "Tunnelling isn't calculated again for the mean values without four-phonon scattering and with one isotope of each element, but is held at 0.36 W/(m K).", "By the fitted force constants, the lowest optical mode at Γ is 62 cm⁻¹, with 49% of its kinetic energy on O and 46% on Ba; and the lowest mode of the waves that double the cell, at q = (0, 0, 3/2), is 48 cm⁻¹, moving the atoms mostly perpendicular to c, with 70% of its kinetic energy on Ba and 26% on O. A mode can be low because its atoms are heavy, so these shares needn't show which atom is held most loosely.", "A separate calculation of its harmonic spectrum, by frozen waves, found no imaginary mode at its own wavevectors.", "The remaining notes are on the crystal's structure and ground state.", "The crystal's relaxation began in space group C2/m with 11 atoms in the primitive cell, and ended within 0.03 Å of the higher symmetry of space group R-3m."]}, "run_times": {"this_property": ["Drawing of randomly displaced supercells: 2 s on 4 vCPUs (Intel Xeon).", "r²SCAN single point, 78 runs: from 8 s (33 atoms, 2×2×2 k-mesh) to 25 s (55 atoms, 6 k-points) on 4 vCPUs (AMD EPYC), summing to 20 min.", "r²SCAN single point, 18 runs: from 6 s (55 atoms, 2×2×2 k-mesh) to 10 s (55 atoms, 12 k-points) on 16 vCPUs (AMD EPYC), summing to 2.4 min.", "r²SCAN DFPT permittivity and Born charges with their ground state (11 atoms, 72 k-points, further k-points of its own for the field's response): 11 s on 16 vCPUs (AMD EPYC).", "phono3py and FourPhonon, phonon Boltzmann transport with three-phonon scattering and randomly sampled four-phonon processes, after a fit of force constants to given forces (11 atoms, 729 three-phonon q-points): 3.1 min on 16 vCPUs (AMD EPYC).", "Together these used 2.9 vCPU-hours."]}}